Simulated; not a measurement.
{"formula": "BaSr2CaSe4", "space_group": "P2/m", "property": "phonon spectrum", "method": {"name": "harmonic phonons by finite displacements in r²SCAN+rVV10", "program": "The DFT code for the forces and phonopy 4.13 for the interpolation, with our own scripts for the force constants and sums", "known_error": "In our tests of r²SCAN on insulators without moments, the highest optical frequency at Γ, without any longitudinal shift, was typically 1.3% from the measured one (91 crystals) and the entropy at 298 K 1.2% (62), with nine in ten within about 6 and 4%, but one soft polar mode was 30% too low."}, "notes": ["The force constants are from frozen waves at 8 distinct wavevectors, on a superlattice that is at least 8 Å across.", "The LO–TO splitting is from Born charges and ε∞ found by perturbation theory with r²SCAN.", "The optical frequencies at Γ are without the shift of the longitudinal modes.", "On a superlattice under 10 Å across the displacements may be off by 5% or more, since it has few of the long waves on which they rest.", "The sums over the modes are given whether or not the crystal survives to each temperature, and leave out anharmonicity and thermal expansion.", "An instability between the calculated wavevectors could be missed, as could a weak one to a uniform strain.", "The Debye temperature is that of a Debye spectrum with the same mean frequency, and can lie far from the usual one, which rests on the sound waves.", "The dispersion's lines are in the reciprocal axes of the conventional cell, and run from Γ up to the wave that doubles the primitive cell. A point with * is interpolated, which is least sure for the lowest branches, and can make a real mode imaginary. At ζ = 0 the longitudinal modes have their shift for that direction. On a superlattice under 10 Å across, a low mode with * can be off by half or more, as one was in our test of HfVGe.", "Wavevectors q are in the reciprocal axes of the conventional cell.", "The remaining notes are on the crystal's structure and ground state.", "The gap in r²SCAN+rVV10 is typically 20 to 30% too narrow, by our tests."], "structure": {"cell": {"a": 7.671, "b": 4.43, "c": 7.68, "beta": 109.43}, "sites": [["Ba", "1a", 0, 0, 0], ["Sr", "1e", 0.5, 0.5, 0], ["Sr", "1g", 0.5, 0, 0.5], ["Ca", "1f", 0, 0.5, 0.5], ["Se", "2m", 0.2462, 0, 0.737], ["Se", "2n", 0.2553, 0.5, 0.2639]], "relaxed_in": "r²SCAN+rVV10", "starting_structure": "a calculated one from the Alexandria database"}, "values": {"has_imaginary_modes": false, "highest_frequency_cm-1": 219, "optical_frequencies_at_gamma_cm-1": [65, 66, 92, 94, 95, 100, 101, 103, 109, 126, 131, 133, 133, 136, 137, 153, 155, 161, 163, 178, 190], "highest_longitudinal_frequency_at_gamma_cm-1": 219, "frequencies_at_zone_boundary_cm-1": {"q = (1/2, 0, 1/2)": [44, 45, 54, 54, 67, 81, 94, 101, 102, 102, 116, 121, 121, 130, 134, 137, 146, 146, 152, 155, 160, 164, 186, 187], "q = (0, 0, 1/2)": [57, 58, 67, 67, 72, 84, 87, 88, 95, 96, 107, 113, 114, 123, 132, 140, 145, 146, 150, 153, 158, 172, 189, 218], "q = (1/2, 0, 0)": [58, 61, 62, 62, 80, 84, 85, 87, 96, 100, 106, 108, 113, 122, 132, 140, 144, 148, 148, 153, 160, 171, 198, 210], "q = (1/2, 1/2, 1/2)": [60, 64, 65, 71, 91, 95, 95, 98, 102, 104, 113, 115, 128, 129, 133, 135, 137, 139, 160, 161, 161, 162, 177, 188], "q = (0, 1/2, 0)": [67, 79, 80, 81, 88, 94, 100, 106, 106, 113, 118, 120, 121, 127, 132, 139, 144, 146, 149, 152, 161, 163, 163, 184], "q = (1/2, 1/2, 0)": [72, 73, 84, 89, 89, 89, 97, 101, 103, 107, 112, 117, 122, 128, 134, 136, 146, 150, 151, 153, 158, 162, 170, 178], "q = (0, 1/2, 1/2)": [73, 73, 82, 85, 86, 93, 98, 100, 108, 108, 109, 118, 119, 130, 136, 137, 144, 146, 150, 156, 161, 163, 169, 174]}, "dispersion_cm-1": {"(ζ, 0, 0)": {"ζ = 0": [0, 0, 0, 65, 66, 92, 95, 96, 100, 102, 103, 109, 129, 133, 133, 136, 137, 141, 155, 159, 161, 178, 187, 215], "ζ = 1/8*": [16, 17, 23, 66, 68, 90, 92, 96, 98, 102, 105, 109, 128, 133, 134, 134, 138, 142, 154, 157, 159, 181, 187, 215], "ζ = 1/4*": [32, 33, 46, 68, 75, 86, 86, 93, 97, 103, 108, 109, 125, 126, 132, 137, 142, 145, 151, 154, 159, 180, 191, 213], "ζ = 3/8*": [47, 48, 68, 68, 73, 81, 87, 88, 98, 102, 107, 112, 113, 123, 132, 139, 145, 147, 149, 153, 159, 175, 196, 211], "ζ = 1/2": [58, 61, 62, 62, 80, 84, 85, 87, 96, 100, 106, 108, 113, 122, 132, 140, 144, 148, 148, 153, 160, 171, 198, 210]}, "(0, ζ, 0)": {"ζ = 0": [0, 0, 0, 65, 66, 92, 94, 95, 101, 101, 105, 109, 126, 131, 133, 136, 137, 145, 153, 161, 163, 178, 190, 212], "ζ = 1/8*": [22, 29, 41, 69, 77, 92, 93, 96, 100, 100, 109, 109, 124, 126, 134, 138, 139, 147, 151, 160, 162, 174, 184, 210], "ζ = 1/4*": [42, 56, 77, 77, 89, 91, 93, 94, 100, 107, 113, 117, 119, 123, 128, 143, 143, 148, 150, 158, 162, 166, 170, 203], "ζ = 3/8*": [58, 77, 79, 84, 87, 94, 95, 101, 108, 113, 115, 117, 121, 127, 134, 137, 145, 146, 151, 151, 161, 162, 163, 192], "ζ = 1/2": [67, 79, 80, 81, 88, 94, 100, 106, 106, 113, 118, 120, 121, 127, 132, 139, 144, 146, 149, 152, 161, 163, 163, 184]}, "(0, 0, ζ)": {"ζ = 0": [0, 0, 0, 66, 66, 92, 95, 95, 100, 101, 103, 112, 129, 133, 133, 136, 137, 144, 155, 160, 161, 172, 183, 219], "ζ = 1/8*": [16, 17, 24, 66, 68, 90, 92, 94, 99, 101, 106, 113, 129, 132, 134, 134, 138, 144, 154, 156, 161, 176, 183, 219], "ζ = 1/4*": [32, 33, 47, 68, 76, 85, 85, 94, 94, 103, 109, 113, 124, 127, 132, 137, 142, 145, 150, 154, 160, 178, 184, 219], "ζ = 3/8*": [47, 47, 68, 70, 76, 76, 83, 90, 95, 105, 109, 112, 115, 125, 132, 139, 144, 146, 149, 153, 158, 174, 187, 218], "ζ = 1/2": [57, 58, 67, 67, 72, 84, 87, 88, 95, 96, 107, 113, 114, 123, 132, 140, 145, 146, 150, 153, 158, 172, 189, 218]}}, "density_of_states": {"bin_width_cm-1": 20, "percent_of_modes": [0, 1, 4, 12, 17, 17, 16, 17, 10, 4, 1]}, "mean_frequency_cm-1": 119, "mean_frequency_by_element_cm-1": {"Ba": 100, "Sr": 116, "Ca": 147, "Se": 119}, "debye_temperature_of_the_mean_frequency_K": 229, "widest_gap_cm-1": 0, "zero_point_energy_meV_per_atom": 22.2, "vibrational_free_energy_meV_per_atom": {"50 K": 21, "100 K": 16, "200 K": -9, "298 K": -46, "600 K": -203, "1000 K": -470}, "vibrational_entropy_J_per_K_mol_atoms": {"50 K": 5.3, "100 K": 16.0, "200 K": 31.0, "298 K": 40.5, "600 K": 57.7, "1000 K": 70.4}, "isochoric_heat_capacity_J_per_K_mol_atoms": {"50 K": 10.8, "100 K": 19.4, "200 K": 23.3, "298 K": 24.2, "600 K": 24.8, "1000 K": 24.9}, "isochoric_specific_heat_at_298_K_J_per_g_K": 0.29, "mean_on_site_force_constant_N_per_m": {"Ba": 93, "Sr": 76, "Ca": 53, "Se": 72}, "rms_displacement_along_one_axis_at_298_K_Å": {"Ba": 0.093, "Sr": 0.098, "Ca": 0.109, "Se": 0.099}, "rms_displacement_along_one_axis_at_0_K_Å": {"Ba": 0.038, "Sr": 0.043, "Ca": 0.056, "Se": 0.045}, "rms_displacement_by_axis_at_298_K_Å": {"Ba": {"a": 0.094, "b": 0.092, "c": 0.095}, "Sr": {"a": 0.098, "b": 0.097, "c": 0.099}, "Ca": {"a": 0.11, "b": 0.11, "c": 0.105}, "Se": {"a": 0.1, "b": 0.099, "c": 0.1}}}, "ground_state": {"method": "r²SCAN+rVV10", "program": "dft", "energy_above_hull_meV_per_atom": 40, "magnetic_order": "none"}, "notes_on_the_results": {"notes": ["The zone's boundary is listed only where a wave doubles the cell. The softest mode there has 41% of its kinetic energy on Ba, 38% on Se and 21% on Sr, and moves the atoms mostly along b. Ba moves furthest.", "The spectrum has no gap wider than 6 cm⁻¹."]}, "run_times": {"this_property": ["r²SCAN+rVV10 single point, 25 runs (8 atoms, 96 k-points): 20 to 26 s each on 4 vCPUs (AMD EPYC), summing to 10 min.", "r²SCAN+rVV10 single point, 53 runs (16 atoms, 48 k-points): 12 to 25 s each on 16 vCPUs, summing to 14 min.", "r²SCAN DFPT permittivity and Born charges with their ground state (8 atoms, 54 k-points, further k-points of its own for the field's response): 23 s on 16 vCPUs (AMD EPYC).", "phonopy, phonon spectrum and thermal properties from given force constants (8 atoms): 2 s on 4 vCPUs (AMD EPYC).", "phonopy, phonon density of states from given force constants (8 atoms): 1 s on 4 vCPUs (AMD EPYC).", "phonopy, phonon dispersion from given force constants (8 atoms): 1 s on 4 vCPUs (AMD EPYC).", "Together these used 4.6 vCPU-hours."]}}